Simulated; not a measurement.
{"formula": "C3H3NOS2", "space_group": "P2_1/c", "property": "band gap under pressure", "method": {"name": "r²SCAN+rVV10, from cells of slightly less and more volume with the shape and atoms relaxed, at 0 K", "program": "dft", "known_error": "In our tests of r²SCAN on nine mostly stiff crystals without moments, the gap's dE/d ln V was on average 1.0 eV from the measured one and its dE/dP 7 meV per GPa, though a soft crystal's error per GPa can be many times that."}, "notes": ["Its molecules, chains or layers are only weakly bound to one another, so the modulus, and any slope per GPa, is rough.", "The remaining notes are on the crystal's structure and ground state.", "In a crystal of molecules, the gap in r²SCAN+rVV10 was typically 35 to 45% narrower than by G₀W₀ in our tests."], "structure": {"cell": {"a": 7.147, "b": 7.484, "c": 10.767, "beta": 117.21}, "sites": [["C", "4e", 0.0051, 0.1247, 0.3646], ["C", "4e", 0.2293, 0.6625, 0.6281], ["C", "4e", 0.384, 0.7087, 0.2304], ["H", "4e", 0.0978, 0.1405, 0.9849], ["H", "4e", 0.4825, 0.7245, 0.8294], ["H", "4e", 0.486, 0.6556, 0.1884], ["O", "4e", 0.2783, 0.5256, 0.5885], ["N", "4e", 0.0262, 0.7187, 0.5828], ["S", "4e", 0.2316, 0.5325, 0.2548], ["S", "4e", 0.2381, 0.0345, 0.4096]], "relaxed_in": "r²SCAN+rVV10", "starting_structure": "a measured one from the Crystallography Open Database"}, "values": {"gap_slope_with_pressure_meV_per_GPa": -162, "gap_slope_with_log_volume_eV": 2.1, "least_direct_gap_slope_with_log_volume_eV": 2.1, "hydrostatic_bulk_modulus_GPa": 12.9}, "ground_state": {"method": "r²SCAN+rVV10", "program": "dft", "energy_above_hull_meV_per_atom": 171, "band_gap_eV": 2.68, "magnetic_order": "none"}, "notes_on_the_results": {"notes": ["With 2% less and more volume (steps of 0.02 in ln V), and the shape and atoms relaxed, the pressure changes by +0.28 and −0.24 GPa, which is a bulk modulus of 12.9 GPa. Each 1% of volume changes a by 0.19%, b by 0.34% and c by 0.49%, and the angles too.", "The r²SCAN+rVV10 gap changes by −43 meV when squeezed and by +41 meV when stretched, so dE/d ln V is 2.10 eV and dE/dP is −162.1 meV per GPa.", "The gap stays direct, so the least direct gap has nearly the same slope."]}, "run_times": {"this_property": ["r²SCAN+rVV10 relaxation in a fixed cell, 9 runs (40 atoms, 72 k-points): from 10 s (1 step) to 43 s (8 steps) on 16 vCPUs, summing to 3.6 min.", "r²SCAN+rVV10 single point with band energies, 3 runs (40 atoms, 24 k-points): from 10 s (bands at 28 k-points) to 21 s (bands at 41 k-points) on 16 vCPUs, summing to 41 s.", "Together these used 69 vCPU-minutes."]}}